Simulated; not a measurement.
{"formula": "InAlCrF6", "space_group": "C2", "property": "dielectric response", "method": {"name": "r²SCAN+U (U = 1 eV on Cr) finite displacements for the vibrations and the Born charges, by forces and Berry phases, and HSE06 perturbation theory for the electronic permittivity, at 0 K, in its magnetic order", "program": "dft", "known_error": "In our tests of this method on magnetic insulators in which HSE06 gave a value, most of them with a U, the electronic permittivity was typically 5% from the measured one (12 crystals, whose mean errors reached 10%), and the static one typically 7% (15, many measured at room temperature, whose mean errors reached 21%)."}, "notes": ["Perturbation theory here doesn't take r²SCAN with spin, so the electronic permittivity is HSE06's, on the same structure.", "The indices and the reflectance, at normal incidence, hold well below the gap and above the vibrations, and the polarisability is by Clausius and Mossotti's relation. A single permittivity is a mean over directions, and the single index and the reflectance follow from the mean electronic permittivity. The principal indices are listed lowest first, and the birefringence is their spread.", "Tensors have x along a and y in the plane of a and b, and a Born tensor is that of the atom at its site's listed position, with a row for each direction of the field. An element's sites are numbered in the structure's order.", "The listed frequencies are harmonic, at Γ and transverse, with each degenerate set given once. Stability away from Γ wasn't calculated.", "The static permittivity is for a cell that keeps its shape, so it leaves out any part from a piezoelectric strain.", "The remaining notes are on the crystal's structure and ground state.", "In our tests on five chlorides and bromides, the gap in r²SCAN with a U was up to 1.5 eV too narrow. We have tested no fluoride, whose gap may be several eV too narrow.", "r²SCAN+U can choose the wrong magnetic order, or give one to a crystal that really has none."], "caution": "The crystal's structure or ground state is in some doubt; see the notes after the results.", "structure": {"cell": {"a": 5.537, "b": 8.86, "c": 5.88, "beta": 91.19}, "sites": [["In", "2a", 0, 0, 0], ["Al", "2b", 0, 0.3226, 0.5], ["Cr", "2b", 0, 0.6607, 0.5], ["F", "4c", 0.1165, 0.4801, 0.6758], ["F", "4c", 0.1304, 0.189, 0.6928], ["F", "4c", 0.2144, 0.816, 0.6516]], "relaxed_in": "r²SCAN+U (U = 1 eV on Cr)", "starting_structure": "a calculated one from the Alexandria database"}, "values": {"static_permittivity": 10.8, "electronic_permittivity": 2.36, "ionic_permittivity": 8.39, "refractive_index": 1.54, "principal_refractive_indices": [1.531, 1.54, 1.543], "birefringence": 0.012, "reflectance_below_the_gap": 0.045, "electronic_polarisability_Å3_per_formula_unit": 10.8, "static_permittivity_tensor": [[8.9, 0, -2.67], [0, 7.03, 0], [-2.67, 0, 16.3]], "electronic_permittivity_tensor": [[2.36, 0, -0.01], [0, 2.38, 0], [-0.01, 0, 2.35]], "born_charges_e": [{"site": "In", "mean": 1.72, "tensor": [[1.33, 0, -0.1], [0, 1.5, 0], [-0.09, 0, 2.33]]}, {"site": "Al", "mean": 3.0, "tensor": [[3.13, 0, -0.04], [0, 3.17, 0], [0.06, 0, 2.71]]}, {"site": "Cr", "mean": 2.21, "tensor": [[2.35, 0, 0.12], [0, 2.48, 0], [0.04, 0, 1.8]]}, {"site": "F1", "mean": -1.12, "tensor": [[-1.01, -0.04, -0.43], [0.01, -1.27, 0.03], [-0.43, 0.11, -1.08]]}, {"site": "F2", "mean": -1.21, "tensor": [[-1.1, -0.04, 0.24], [-0.04, -1.23, 0.56], [0.23, 0.53, -1.3]]}, {"site": "F3", "mean": -1.13, "tensor": [[-1.29, -0.15, 0.19], [-0.13, -1.07, -0.37], [0.19, -0.33, -1.03]]}], "infrared_active_frequencies_cm-1": [57, 64, 66, 96, 125, 136, 149, 195, 222, 242, 290, 290, 337, 339, 348, 378, 380, 431, 461, 465, 514, 530, 581, 585], "permittivity_that_each_adds": [1.7, 3.38, 0.97, 0.07, 0.23, 0.01, 0.71, 0.0, 0.06, 0.06, 0.12, 0.11, 0.0, 0.01, 0.02, 0.06, 0.0, 0.13, 0.13, 0.11, 0.01, 0.19, 0.18, 0.14], "other_optical_frequencies_cm-1": [], "highest_polar_longitudinal_frequency_cm-1": 658}, "ground_state": {"method": "r²SCAN+U", "program": "dft", "energy_above_hull_meV_per_atom": 105, "magnetic_order": "ferromagnetic", "kind_of_order_is_decided_in_this_method": false}, "notes_on_the_results": {"notes": ["Of the 8.39 that the ions add to the mean permittivity, 3.38 comes from the vibration at 64 cm⁻¹ (kinetic energy 61% In and 31% F), 1.70 from that at 57 cm⁻¹ (62% In and 24% F) and 0.97 from that at 66 cm⁻¹ (62% In and 24% F). The polar vibrations' mean frequency, weighted by what each adds and taken over inverse squares, is 72 cm⁻¹.", "The lowest optical vibration's kinetic energy is 62% In and 24% F, and the highest one's 50% Al and 48% F.", "For comparison, the crystal was relaxed again and calculated wholly in PBEsol, with a U of 2.8 eV on Cr. Its volume there is 0.5% smaller. Its gap on the k-mesh is then 2.46 eV. That gives a mean electronic permittivity of 2.56 and a static one of 9.82, with the lowest vibration at 60 cm⁻¹. That relaxation, and any run in PBEsol with phonons or Berry phases, count in this record's times, but not in its values.", "The remaining notes are on the crystal's structure and ground state.", "The magnetic order is undecided, since the lowest states are too close to rank with confidence.", "The gap depends on the order: in r²SCAN+U and on the same k-points, another state, with opposed spins and no net moment, has a gap that is 0.07 eV wider."]}, "run_times": {"this_property": ["r²SCAN+U finite-difference Γ-point phonons with their ground state (9 atoms, 5×5×5 k-mesh, spin-polarised): 2.4 min on 16 vCPUs (AMD EPYC).", "r²SCAN+U single point with Berry-phase polarisation, 7 runs (9 atoms, 180 k-points, spin-polarised): 22 to 33 s each on 4 vCPUs, summing to 3.3 min.", "r²SCAN+U single point with Berry-phase polarisation, 24 runs (9 atoms, 180 k-points, spin-polarised): 9 to 27 s each on 16 vCPUs, summing to 5.7 min.", "HSE06 single point (9 atoms, 32 k-points, spin-polarised): 68 s on 16 vCPUs (AMD EPYC).", "HSE06 DFPT permittivity and Born charges with their ground state (9 atoms, 32 k-points, further k-points of its own for the field's response, spin-polarised): 2.0 min on 16 vCPUs (AMD EPYC).", "PBEsol+U single point, 4 runs (9 atoms, spin-polarised): from 8 s (45 k-points, light settings) to 11 s (60 k-points) on 4 vCPUs (AMD EPYC), summing to 38 s.", "PBEsol+U search for the lowest filling of the orbitals, 2 runs (9 atoms, 3×3×3 k-mesh, spin-polarised, light settings): 5 to 6 s each on 4 vCPUs (AMD EPYC).", "PBEsol+U relaxation (9 atoms, 60 k-points, spin-polarised, 7 steps): 25 s on 4 vCPUs (AMD EPYC).", "PBEsol+U relaxation (9 atoms, 288 k-points, spin-polarised, 2 steps): 13 s on 16 vCPUs (AMD EPYC).", "PBEsol+U single point with band energies (9 atoms, 288 k-points, bands at 117 k-points, spin-polarised): 19 s on 16 vCPUs (AMD EPYC).", "PBEsol+U single point with band energies, 2 runs (9 atoms, 288 k-points, spin-polarised): 33 s (bands at 10 k-points) and 34 s (bands at 34 k-points) on 4 vCPUs (AMD EPYC).", "PBEsol+U DFPT Γ-point phonons, permittivity and Born charges with their ground state (9 atoms, 5×5×5 k-mesh, further k-points of its own for the field's response, spin-polarised): 43 s on 16 vCPUs (AMD EPYC).", "Together these used 3.7 vCPU-hours."]}}